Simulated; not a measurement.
{"formula": "Ag2FeBr4", "space_group": "I-42m", "property": "magnetic ground state among collinear orders", "method": {"name": "r²SCAN+U+rVV10 (U = 2.5 eV on Fe)", "program": "dft", "known_error": "On oxides and halides with a U in our tests, it told rightly whether a magnet has a net moment or is an antiferromagnet in 158 of 184, missed measured ordered moments by 0.3 μB on average, and gave an order to 10 of 11 that really have none. Its competing phases and elements may have used any of our builds. Put on one zero, their energies agreed within 0.13 meV per atom in nine of ten, but about one magnetic run in fifty ended in another state."}, "notes": ["The moments are spins alone, and a site's is that within a sphere whose radius is about 0.4 of its atom's shortest bond.", "In our tests on five chlorides and bromides, the gap in r²SCAN with a U was up to 1.5 eV too narrow."], "caution": "Some of these results are doubtful; see the notes after them.", "values": {"magnetic_order": "antiferromagnetic", "kind_of_order_is_decided_in_this_method": true, "net_moment_μB_per_formula_unit": 0.0, "site_moments_μB": {"Fe": [3.56, -3.56]}, "list_of_orders": [{"order": "the ground state's order (spins opposed in none of the Fe–Fe pairs at 5.83 Å and all at 7.33 Å)", "energy_meV_per_magnetic_atom": -1.0}, {"order": "spins opposed in half of the Fe–Fe pairs at 5.83 Å and half at 7.33 Å", "energy_meV_per_magnetic_atom": -0.9}, {"order": "spins opposed in all of the Fe–Fe pairs at 5.83 Å and half at 7.33 Å", "energy_meV_per_magnetic_atom": -0.4}, {"order": "parallel spins", "energy_meV_per_magnetic_atom": 0}]}, "structure": {"cell": {"a": 5.832, "c": 12.115}, "sites": [["Ag", "4d", 0, 0.5, 0.25], ["Fe", "2a", 0, 0, 0], ["Br", "8i", 0.2526, 0.2526, 0.1091]], "relaxed_in": "r²SCAN+U+rVV10 (U = 2.5 eV on Fe)", "starting_structure": "a calculated one from the Alexandria database"}, "ground_state": {"method": "r²SCAN+U+rVV10", "program": "dft", "energy_above_hull_meV_per_atom": 80}, "notes_on_the_results": {"notes": ["By their coarse meshes of k-points, the list's energies can be several meV off.", "Spins are parallel out to 5.83 Å, and opposed in all of the Fe–Fe pairs at 7.33 Å and in none at 8.25 Å. The spins form alternating (001) layers, 6.1 Å apart.", "This is the lowest state found from eight collinear starts. The list's distances and energies, per Fe, are from rougher runs with fewer k-points, on the structure relaxed from parallel spins. With the full k-points, and relaxed only where that promised a gain, this state lies 0.9 meV per Fe below parallel spins. Relaxing this order promised next to no gain, so its structure is the one to which the parallel start relaxed. The list leaves out the state without moments, which lies at +4549.", "The electrons with a U may settle in several states, and this is the lowest that a search found in this cell."]}}